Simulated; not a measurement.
{"formula": "Sc2Co2Si", "space_group": "C2/c", "property": "plasma frequency and Fermi velocity", "method": {"name": "r²SCAN", "program": "The DFT code and BoltzTraP2 26.3.1", "known_error": "In our tests on 28 metals, its plasma frequencies missed the measured ones by 13% in the median and were mostly too high, most of all in the magnets Fe and FeSn, at 1.7 and 2.6 times the measured."}, "notes": ["BoltzTraP2 interpolated the bands from 1784 irreducible k-points. The sums over the Fermi surface are at 300 K, without spin–orbit coupling. The plasma frequency is Drude's, unscreened. All electrons are taken to have one mean free path λ, which isn't calculated. Correlations that make electrons heavier are left out.", "These are the figures of the magnetic order that is given, and can change much with that order.", "The remaining notes are on the crystal's structure and ground state.", "r²SCAN puts the magnetic metals Cr, Fe and Co too low in energy beside many of their compounds, so one that has been made can seem unstable, most of all where that element is among its competing phases.", "r²SCAN can give a metal moments that are too large, or that the real one lacks, and can choose the wrong order."], "structure": {"cell": {"a": 8.654, "b": 5.052, "c": 7.147, "beta": 103.69}, "sites": [["Sc", "8f", 0.148, 0.1468, 0.1471], ["Co", "8f", 0.1365, 0.3585, 0.5029], ["Si", "4e", 0, 0.6315, 0.25]], "relaxed_in": "r²SCAN", "starting_structure": "a calculated one from the Alexandria database"}, "values": {"plasma_frequency_eV": 2.31, "rms_fermi_velocity_1e5_m_per_s": 2.72, "resistivity_times_mean_free_path_1e-16_ohm_m2": 27.5, "lowest_plasma_frequency_eV": 1.43, "highest_plasma_frequency_eV": 2.95, "resistivity_times_mean_free_path_along_best_axis_1e-16_ohm_m2": 18.3, "resistivity_times_mean_free_path_along_worst_axis_1e-16_ohm_m2": 53.6}, "ground_state": {"method": "r²SCAN", "program": "dft", "energy_above_hull_meV_per_atom": 80, "magnetic_order": "antiferromagnetic"}, "notes_on_the_results": {"notes": ["The plasma frequency is 2.95 eV at 2° from the normal to the ab plane, 2.31 along b and 1.43 at 2° from a, with a root mean square of 2.31. On their own k-mesh, these sums have 0.42 states per eV and atom at the Fermi level.", "The resistivity times λ is 18.3 × 10⁻¹⁶ Ω m² at 3° from the normal to the ab plane, 27.9 along b and 53.6 at 3° from a, with a harmonic mean of 27.5."]}, "run_times": {"this_property": ["r²SCAN single point with band energies, 7 runs (10 atoms, 588 k-points, spin-polarised): from 43 s (bands at 244 k-points) to 69 s (bands at 677 k-points) on 16 vCPUs (AMD EPYC), summing to 6.9 min.", "BoltzTraP2, band interpolation and Boltzmann transport, 3 runs (10 atoms, 14 bands): from 6 s (244 irreducible k-points) to 19 s (1,784 irreducible k-points) on 4 vCPUs (AMD EPYC), summing to 32 s.", "Together these used 1.9 vCPU-hours."]}}